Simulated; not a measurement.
{"material": "amorphous SiO₂/largely crystalline HfO₂ with an oxide layer of 75% Al and 25% Ba", "family": "dipole layers between amorphous silica and largely crystalline hafnia", "design": {"dopant": "Ba", "codopant": "Al", "share": 75}, "added_cations_1e14_per_cm2": {"Al": 5.44, "Ba": 1.81}, "method": "Learned potentials made this structure. NEP89 quenched the two films, and PET-MAD relaxed them, and then, with every mass set to 25 u, melted the middle of the stack at 5000 K, held it at 3200 K for 4.5 ps, cooled it to 1400 K in 9 ps and then to 100 K, and relaxed it. r²SCAN at 500 eV (PAW, Γ point, dipole correction) then relaxed it for up to 12 steps, towards 0.12 eV/Å. Atoms tagged 0 stayed where the potentials put them, and those tagged 2 moved as one body. The undoped stacks' and crystalline oxides' values were calculated beforehand in the DFT code, with the same PAW files. A threshold shift is the vacuum step of a blank, which is the same stack with a layer of HfO₂, less this stack's.", "check_against_measurements": "This method missed its check: for six elements, differences between mean shifts were 0.32 V off, where 0.25 was allowed and predicting no change gives 0.44. That supports a large change's direction, and not its size. The other quantities are unchecked. Measured with Al alone, in other stacks: +40 mV for each 10¹⁴/cm² (Suarez-Segovia et al., IEEE Electron Device Letters), and +0.12 V for 0.56 nm of its oxide (Zheng et al., IEEE Transactions on Electron Devices, 2022). No measured shift was compared for Ba.", "limits": "There is no silicon channel, gate metal or fixed charge, and the layer was put at the interface by hand. The potentials have no explicit long-range electrostatics. PET-MAD's energies favour large dipoles more than r²SCAN's do, so it probably exaggerates differences between layers. The slab's free faces can set its gap. The melt's height is fixed by an assumed volume for each oxide, which the added thickness mostly repeats.", "note": "This is one small glass. Its step scatters from glass to glass by 0.6 to 1.2 V, depending on the layer, so only the mean of many is a prediction. A state's shares are as the DFT code divides it among the atoms, and another division would give other shares.", "zero_of_the_shifts": "The blank only adds HfO₂ to HfO₂, which should shift nothing, yet its vacuum step lies 0.26 ± 0.05 V from that of the stack with no layer, for an unknown cause. So the zero of these shifts is unsure by about that much, and those from the blank were mostly more negative than the measured ones.", "threshold_shift_of_all_cells_V": {"mean": -0.43, "standard_error": 0.08, "cells": 127, "mean_from_the_stack_with_no_layer": -0.165}, "r2SCAN": {"vacuum_step_hafnia_less_silica_eV": -0.94, "slab_gap_eV": 4.354, "highest_filled_state_shares": {"O": 0.95, "Si": 0.02, "Hf": 0.01, "Al": 0.01, "Ba": 0.0}, "lowest_empty_state_shares": {"O": 0.39, "Si": 0.0, "Hf": 0.61, "Al": 0.0, "Ba": 0.0}, "threshold_shift_V": -0.737, "largest_force_left_eV_per_angstrom": 0.101, "dopants": {"Al": {"effective_coordination_number": 4.11, "oxygen_bond_angstrom": 1.793, "share_of_its_oxygens_on_Si": 0.57, "share_of_its_oxygens_on_Hf": 0.43}, "Ba": {"effective_coordination_number": 4.96, "oxygen_bond_angstrom": 2.773, "share_of_its_oxygens_on_Si": 0.9, "share_of_its_oxygens_on_Hf": 0.1}}, "Si_O_Si_bridges": 41, "oxygens_on_one_Si": 14, "O_O_bonds": 0}, "structure_from_the_learned_potentials": {"cell_angstrom": [10.5, 10.5, 29.0], "elements": "O O O O Si O O Si Si Si O O Si O O O O Si Si O O O O O Si Si O Si O O O O O Si Si Si O Si Si Si Si O O O O O O Si O O O O O O O O O O Si Si Si O O Si O O Si O O O Si O O O Hf O O Hf O O O Hf O O Hf O Hf Hf O O O O Hf Hf Hf O O O Hf Hf O O O O O O O Hf Hf Hf Hf O O Hf Hf O O O O Hf O O Hf Hf O Hf O Hf O O O Hf O O O O O O Hf O O O O O Al O O O O O Al Al Ba Al Ba O O O O Al Al O O", "tags": "0100101111100111011011101001101010000000011100100110101000010000011011102121121212222122211211122112222222111111122211111211211212121212222212111111111111111111111", "positions_angstrom": [[6.782, 2.084, 7.55], [10.029, 8.204, 10.496], [2.41, 1.189, 8.347], [6.141, 0.869, 5.31], [10.461, 8.336, 12.081], [6.708, 7.78, 6.578], [5.557, 5.684, 12.375], [10.208, 1.92, 11.081], [10.204, 4.872, 9.825], [6.601, 8.646, 11.971], [1.06, 5.153, 10.652], [4.824, 8.987, 5.431], [7.979, 6.825, 6.997], [5.112, 2.527, 12.093], [5.052, 6.001, 9.82], [0.932, 7.098, 12.408], [10.348, 5.186, 8.232], [2.291, 0.568, 9.831], [8.713, 7.418, 9.934], [9.706, 1.882, 7.952], [1.21, 1.462, 10.707], [7.241, 9.201, 17.486], [8.947, 5.812, 10.311], [5.014, 4.557, 7.747], [4.717, 2.103, 10.607], [10.426, 5.354, 6.616], [1.465, 5.712, 6.165], [1.36, 9.908, 14.0], [2.036, 9.493, 9.465], [2.702, 5.34, 8.442], [9.799, 3.374, 10.382], [10.083, 3.88, 6.06], [9.667, 1.971, 12.593], [9.359, 0.531, 8.787], [7.016, 2.098, 5.937], [4.957, 0.007, 6.038], [5.346, 5.989, 5.488], [6.513, 0.741, 8.407], [1.21, 9.049, 8.07], [5.143, 7.518, 6.098], [9.977, 2.309, 6.406], [7.436, 7.975, 10.72], [7.386, 6.85, 18.211], [1.749, 4.201, 15.653], [9.336, 6.486, 6.121], [7.905, 10.429, 8.426], [3.636, 0.882, 10.644], [2.366, 6.455, 7.315], [0.948, 1.643, 6.071], [7.169, 10.002, 12.596], [6.003, 1.405, 9.82], [7.331, 5.355, 7.186], [0.176, 9.942, 17.698], [8.602, 1.874, 5.597], [4.084, 3.466, 9.876], [1.222, 7.476, 7.861], [6.362, 3.542, 5.537], [3.753, 7.246, 6.961], [2.174, 0.802, 6.751], [4.767, 6.627, 11.3], [5.979, 4.816, 6.467], [10.334, 9.829, 8.346], [5.356, 10.391, 7.636], [4.13, 4.898, 9.063], [1.809, 9.721, 6.723], [9.202, 8.247, 13.01], [1.813, 5.886, 11.882], [3.577, 0.885, 5.931], [9.254, 0.849, 10.344], [3.177, 6.493, 11.343], [8.918, 6.104, 15.074], [8.545, 7.534, 8.316], [7.638, 5.56, 21.863], [5.295, 3.933, 18.793], [2.386, 6.679, 22.16], [0.252, 7.359, 17.782], [2.762, 3.991, 19.486], [9.388, 1.427, 22.161], [8.953, 9.524, 19.457], [7.636, 8.086, 21.671], [7.994, 5.378, 13.918], [4.136, 4.095, 23.26], [4.128, 2.839, 21.677], [5.886, 8.052, 23.623], [2.386, 1.43, 22.161], [5.144, 8.771, 15.696], [5.888, 6.678, 22.155], [4.135, 9.344, 23.258], [2.389, 5.245, 23.69], [0.541, 8.991, 15.039], [6.693, 7.84, 13.417], [0.633, 8.085, 21.674], [9.092, 5.804, 18.413], [2.029, 0.39, 18.051], [4.185, 2.39, 19.364], [5.889, 5.243, 23.684], [0.634, 2.836, 21.679], [5.657, 6.765, 20.143], [7.26, 8.41, 19.512], [5.887, 1.428, 22.16], [9.387, 2.8, 23.632], [2.384, 8.052, 23.629], [5.886, 10.492, 23.686], [2.387, 10.494, 23.688], [4.136, 0.313, 21.868], [7.636, 2.836, 21.676], [0.175, 4.483, 18.419], [0.104, 3.62, 16.513], [7.7, 2.522, 19.474], [0.874, 3.038, 19.601], [3.907, 8.387, 19.573], [2.688, 6.756, 20.042], [8.044, 1.586, 17.76], [0.636, 9.341, 23.258], [7.637, 9.34, 23.257], [9.387, 10.49, 23.688], [2.57, 9.254, 16.898], [2.132, 9.407, 19.506], [10.481, 6.156, 14.762], [8.719, 10.396, 17.159], [9.45, 6.967, 20.045], [7.637, 0.311, 21.87], [4.233, 5.506, 19.337], [6.13, 7.412, 16.63], [9.386, 8.049, 23.626], [0.189, 8.546, 19.453], [8.103, 4.37, 19.226], [7.638, 4.094, 23.256], [2.269, 1.493, 19.958], [9.385, 5.243, 23.686], [5.708, 5.96, 15.401], [0.637, 4.092, 23.263], [0.885, 2.116, 17.725], [5.885, 2.803, 23.628], [4.436, 7.056, 17.988], [0.637, 0.309, 21.868], [0.638, 5.558, 21.87], [2.385, 2.803, 23.633], [9.388, 6.677, 22.156], [4.128, 8.088, 21.674], [9.554, 1.948, 20.047], [4.136, 5.562, 21.869], [5.93, 1.632, 20.063], [8.159, 7.541, 15.453], [1.139, 8.171, 16.454], [0.825, 9.669, 12.454], [8.701, 10.455, 14.999], [2.42, 7.157, 15.491], [8.995, 5.15, 16.447], [2.958, 9.746, 14.136], [6.398, 6.176, 13.847], [9.748, 1.292, 14.253], [3.213, 2.513, 13.979], [1.662, 5.729, 14.746], [7.447, 3.559, 12.056], [5.1, 8.214, 11.459], [3.737, 1.346, 17.741], [2.139, 4.981, 13.183], [9.497, 2.606, 15.315], [8.04, 9.006, 14.041], [3.473, 8.687, 15.446], [1.001, 0.971, 14.328], [5.574, 9.397, 19.611]]}, "structure_after_r2SCAN": {"cell_angstrom": [10.5, 10.5, 29.0], "elements": "O O O O Si O O Si Si Si O O Si O O O O Si Si O O O O O Si Si O Si O O O O O Si Si Si O Si Si Si Si O O O O O O Si O O O O O O O O O O Si Si Si O O Si O O Si O O O Si O O O Hf O O Hf O O O Hf O O Hf O Hf Hf O O O O Hf Hf Hf O O O Hf Hf O O O O O O O Hf Hf Hf Hf O O Hf Hf O O O O Hf O O Hf Hf O Hf O Hf O O O Hf O O O O O O Hf O O O O O Al O O O O O Al Al Ba Al Ba O O O O Al Al O O", "tags": "0100101111100111011011101001101010000000011100100110101000010000011011102121121212222122211211122112222222111111122211111211211212121212222212111111111111111111111", "positions_angstrom": [[6.782, 2.084, 7.55], [10.006, 8.188, 10.456], [2.41, 1.189, 8.347], [6.141, 0.869, 5.31], [10.427, 8.41, 12.03], [6.708, 7.78, 6.578], [5.441, 5.784, 12.34], [10.186, 1.958, 11.039], [10.174, 4.898, 9.82], [6.547, 8.712, 11.89], [0.975, 5.219, 10.706], [4.824, 8.987, 5.431], [7.979, 6.825, 6.997], [5.124, 2.558, 12.09], [5.064, 6.023, 9.776], [0.974, 7.246, 12.405], [10.348, 5.186, 8.232], [2.28, 0.582, 9.836], [8.678, 7.418, 9.929], [9.706, 1.882, 7.952], [1.194, 1.516, 10.665], [7.115, 9.399, 17.334], [8.886, 5.807, 10.291], [5.014, 4.557, 7.747], [4.71, 2.11, 10.617], [10.426, 5.354, 6.616], [1.465, 5.712, 6.165], [1.294, 10.044, 13.85], [2.034, 9.501, 9.465], [2.702, 5.34, 8.442], [9.775, 3.389, 10.303], [10.083, 3.88, 6.06], [9.614, 2.09, 12.529], [9.359, 0.531, 8.787], [7.016, 2.098, 5.937], [4.957, 0.007, 6.038], [5.346, 5.989, 5.488], [6.513, 0.741, 8.407], [1.21, 9.049, 8.07], [5.143, 7.518, 6.098], [9.977, 2.309, 6.406], [7.385, 7.97, 10.679], [7.271, 7.064, 18.1], [1.768, 4.359, 15.629], [9.336, 6.486, 6.121], [7.905, 10.429, 8.426], [3.616, 0.901, 10.663], [2.366, 6.455, 7.315], [0.948, 1.643, 6.071], [7.152, 10.069, 12.469], [5.982, 1.408, 9.81], [7.331, 5.355, 7.186], [0.134, 10.07, 17.449], [8.602, 1.874, 5.597], [4.081, 3.476, 9.882], [1.222, 7.476, 7.861], [6.362, 3.542, 5.537], [3.753, 7.246, 6.961], [2.174, 0.802, 6.751], [4.71, 6.705, 11.214], [5.979, 4.816, 6.467], [10.334, 9.829, 8.346], [5.356, 10.391, 7.636], [4.13, 4.898, 9.063], [1.809, 9.721, 6.723], [9.161, 8.284, 12.945], [1.8, 6.001, 11.857], [3.577, 0.885, 5.931], [9.252, 0.848, 10.341], [3.118, 6.559, 11.168], [8.835, 6.227, 14.97], [8.545, 7.534, 8.316], [7.512, 5.816, 21.724], [5.132, 4.215, 18.623], [2.26, 6.935, 22.02], [0.182, 7.548, 17.675], [2.615, 4.244, 19.38], [9.262, 1.684, 22.022], [8.885, 9.748, 19.226], [7.51, 8.342, 21.532], [7.897, 5.507, 13.826], [4.01, 4.351, 23.12], [4.002, 3.095, 21.537], [5.761, 8.308, 23.483], [2.26, 1.686, 22.022], [5.06, 8.942, 15.52], [5.762, 6.934, 22.015], [4.01, 9.6, 23.118], [2.263, 5.501, 23.55], [0.465, 9.122, 14.868], [6.62, 7.944, 13.346], [0.507, 8.342, 21.534], [8.97, 6.011, 18.297], [1.925, 0.655, 17.901], [4.057, 2.671, 19.223], [5.764, 5.5, 23.544], [0.509, 3.092, 21.539], [5.512, 7.026, 20.001], [7.175, 8.627, 19.375], [5.762, 1.684, 22.02], [9.261, 3.056, 23.492], [2.258, 8.308, 23.49], [5.761, 10.748, 23.547], [2.262, 10.75, 23.548], [4.01, 0.569, 21.728], [7.51, 3.092, 21.536], [0.066, 4.713, 18.29], [0.023, 3.892, 16.363], [7.586, 2.73, 19.338], [0.743, 3.261, 19.461], [3.822, 8.652, 19.448], [2.541, 7.041, 19.9], [7.924, 1.773, 17.631], [0.51, 9.597, 23.119], [7.511, 9.596, 23.117], [9.262, 10.747, 23.548], [2.522, 9.539, 16.741], [2.032, 9.66, 19.351], [10.41, 6.063, 14.688], [8.613, 10.578, 17.064], [9.311, 7.219, 19.911], [7.512, 0.567, 21.73], [4.068, 5.766, 19.196], [6.006, 7.61, 16.528], [9.26, 8.305, 23.486], [0.126, 8.734, 19.319], [7.987, 4.579, 19.11], [7.512, 4.35, 23.117], [2.154, 1.736, 19.81], [9.26, 5.499, 23.546], [5.628, 6.11, 15.345], [0.511, 4.348, 23.123], [0.733, 2.33, 17.589], [5.76, 3.059, 23.488], [4.317, 7.325, 17.847], [0.511, 0.565, 21.729], [0.513, 5.814, 21.73], [2.26, 3.059, 23.494], [9.263, 6.933, 22.017], [4.002, 8.344, 21.534], [9.428, 2.164, 19.917], [4.01, 5.818, 21.729], [5.792, 1.9, 19.917], [8.132, 7.688, 15.346], [1.018, 8.508, 16.398], [0.72, 9.804, 12.318], [8.634, 10.593, 14.887], [2.312, 7.361, 15.445], [8.824, 5.31, 16.364], [2.888, 9.858, 13.959], [6.301, 6.292, 13.784], [9.704, 1.426, 14.186], [3.219, 2.607, 14.0], [1.652, 5.887, 14.716], [7.424, 3.713, 11.947], [5.046, 8.293, 11.353], [3.603, 1.644, 17.581], [2.186, 5.143, 13.166], [9.474, 2.76, 15.219], [8.005, 9.109, 13.943], [3.379, 8.852, 15.321], [0.957, 1.103, 14.211], [5.499, 9.639, 19.483]]}, "run_times": ["melt and quench of 2 cells with the learned potential PET-MAD, 64 runs (163 atoms): 2,420 to 5,878 s each on 4 vCPUs (AMD EPYC, Intel Xeon).", "r²SCAN relaxation, 127 runs (163 atoms): 106 to 1,000 s each on 16 vCPUs (AMD EPYC, Intel Xeon).", "HSE06 single point, 4 runs (163 atoms): 404 to 1,352 s each on 16 vCPUs (AMD EPYC, Intel Xeon)."]}